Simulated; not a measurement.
{"material": "amorphous SiO₂/largely crystalline HfO₂ with an oxide layer of 75% Ta and 25% P", "family": "dipole layers between amorphous silica and largely crystalline hafnia", "design": {"dopant": "Ta", "codopant": "P", "share": 25}, "added_cations_1e14_per_cm2": {"P": 1.81, "Ta": 5.44}, "method": "Learned potentials made this structure. NEP89 quenched the two films, and PET-MAD relaxed them, and then, with every mass set to 25 u, melted the middle of the stack at 5000 K, held it at 3200 K for 4.5 ps, cooled it to 1400 K in 9 ps and then to 100 K, and relaxed it. r²SCAN at 500 eV (PAW, Γ point, dipole correction) then relaxed it for up to 12 steps, towards 0.12 eV/Å. Atoms tagged 0 stayed where the potentials put them, and those tagged 2 moved as one body. The undoped stacks' and crystalline oxides' values were calculated beforehand in the DFT code, with the same PAW files. A threshold shift is the vacuum step of a blank, which is the same stack with a layer of HfO₂, less this stack's. In trials with P alone, no chain of bonds joined the silica to the hafnia in 3 of 16 cells. The shift of such a cell is that of two separate faces with the oxide between them, and not of a bonded gate stack.", "check_against_measurements": "This method missed its check: for six elements, differences between mean shifts were 0.32 V off, where 0.25 was allowed and predicting no change gives 0.44. That supports a large change's direction, and not its size. The other quantities are unchecked.", "limits": "There is no silicon channel, gate metal or fixed charge, and the layer was put at the interface by hand. The potentials have no explicit long-range electrostatics. PET-MAD's energies favour large dipoles more than r²SCAN's do, so it probably exaggerates differences between layers. The slab's free faces can set its gap. The melt's height is fixed by an assumed volume for each oxide, which the added thickness mostly repeats.", "note": "This is one small glass. Its step scatters from glass to glass by 0.6 to 1.2 V, depending on the layer, so only the mean of many is a prediction. A state's shares are as the DFT code divides it among the atoms, and another division would give other shares.", "zero_of_the_shifts": "The blank only adds HfO₂ to HfO₂, which should shift nothing, yet its vacuum step lies 0.26 ± 0.05 V from that of the stack with no layer, for an unknown cause. So the zero of these shifts is unsure by about that much, and those from the blank were mostly more negative than the measured ones. This layer's mean shift is negative from the blank and positive from the stack with no layer, so the calculation doesn't show which way it moves a threshold.", "threshold_shift_of_all_cells_V": {"mean": -0.209, "standard_error": 0.077, "cells": 125, "mean_from_the_stack_with_no_layer": 0.042}, "r2SCAN": {"vacuum_step_hafnia_less_silica_eV": -1.193, "slab_gap_eV": 3.85, "highest_filled_state_shares": {"O": 0.94, "Si": 0.0, "Hf": 0.06, "Ta": 0.0, "P": 0.0}, "lowest_empty_state_shares": {"O": 0.35, "Si": 0.0, "Hf": 0.1, "Ta": 0.53, "P": 0.01}, "threshold_shift_V": -0.509, "largest_force_left_eV_per_angstrom": 0.1, "dopants": {"P": {"effective_coordination_number": 3.98, "oxygen_bond_angstrom": 1.536, "share_of_its_oxygens_on_Si": 0.0, "share_of_its_oxygens_on_Hf": 0.38}, "Ta": {"effective_coordination_number": 4.86, "oxygen_bond_angstrom": 1.923, "share_of_its_oxygens_on_Si": 0.15, "share_of_its_oxygens_on_Hf": 0.46}}, "Si_O_Si_bridges": 46, "oxygens_on_one_Si": 4, "O_O_bonds": 0}, "structure_from_the_learned_potentials": {"cell_angstrom": [10.5, 10.5, 30.0], "elements": "O O O O O Si Si Si Si O Si Si O O O O O O O O Si Si O O Si Si O O O O Si O O Si Si O O Si O O Si Si Si Si O Si O O O O O O Si Si O O O Si O O O O O Si O O O O O Si O O Hf O Hf Hf Hf Hf O O O O O O O O O O O Hf O O O O O O O O O O O O O O Hf Hf Hf O O O O O Hf Hf Hf O O O O O Hf Hf Hf Hf Hf Hf O Hf O Hf Hf O O O O O Hf Hf O O Hf O O O O O Ta Ta O P O O O P O O O O O Ta O Ta O O O O O O O Ta O Ta", "tags": "0110100111100100111001010110001111000011111110111000011100000000001110012211112111212112212221211212122112122121212112121221222211221111212221121111111111111111111111111111", "positions_angstrom": [[1.5, 6.109, 8.649], [8.808, 3.628, 10.154], [1.311, 10.398, 11.653], [9.453, 1.032, 5.322], [10.162, 8.428, 11.927], [4.208, 8.184, 6.327], [9.647, 2.476, 6.117], [9.284, 7.124, 11.549], [1.085, 8.857, 11.285], [3.782, 9.415, 10.513], [7.347, 4.154, 9.618], [3.072, 6.487, 8.515], [7.533, 4.379, 8.018], [3.839, 4.486, 12.92], [8.498, 3.562, 5.703], [2.8, 2.696, 7.641], [2.06, 1.549, 9.802], [5.345, 2.485, 12.371], [5.151, 7.535, 11.709], [9.347, 2.106, 7.68], [7.524, 4.675, 6.432], [3.889, 2.858, 12.958], [7.769, 8.031, 7.76], [2.649, 2.182, 12.195], [6.704, 9.218, 7.79], [0.297, 7.136, 8.983], [7.719, 7.462, 11.643], [3.265, 4.152, 5.557], [8.193, 6.123, 6.047], [9.105, 8.671, 5.52], [1.529, 1.458, 11.313], [3.848, 2.347, 14.47], [9.149, 0.845, 9.828], [6.382, 1.956, 11.29], [9.963, 10.041, 5.833], [0.976, 9.902, 5.314], [5.645, 8.907, 6.605], [2.952, 1.328, 8.505], [5.936, 0.454, 10.932], [0.113, 2.229, 11.492], [6.413, 6.504, 11.656], [3.725, 7.881, 11.06], [9.149, 2.172, 10.82], [4.81, 5.382, 13.892], [9.735, 6.565, 10.088], [2.338, 2.895, 6.084], [7.912, 1.918, 11.855], [3.622, 6.687, 9.993], [6.711, 5.444, 10.429], [3.351, 7.867, 7.68], [0.69, 3.065, 5.952], [9.98, 10.101, 7.455], [4.397, 5.188, 6.195], [5.021, 10.209, 9.862], [5.917, 9.067, 9.177], [6.173, 5.748, 13.071], [5.934, 4.643, 5.992], [2.359, 10.478, 5.929], [3.961, 5.355, 7.763], [3.424, 9.337, 5.507], [2.252, 0.192, 7.561], [2.692, 1.472, 5.334], [4.458, 0.77, 8.769], [8.807, 7.499, 6.654], [10.143, 7.243, 7.517], [4.354, 6.725, 5.58], [0.93, 8.485, 9.681], [9.587, 6.069, 12.761], [6.352, 2.9, 9.952], [9.003, 0.622, 8.237], [7.481, 0.161, 7.807], [2.318, 7.945, 11.884], [3.898, 4.957, 24.257], [5.048, 3.206, 24.682], [8.166, 8.363, 20.438], [5.391, 3.349, 19.536], [0.207, 6.596, 18.823], [0.42, 10.488, 19.014], [10.298, 3.215, 24.686], [1.365, 10.362, 20.977], [4.297, 8.06, 19.628], [1.515, 3.2, 21.151], [2.606, 3.213, 24.633], [1.395, 4.788, 18.964], [5.368, 4.957, 22.868], [3.004, 4.415, 16.674], [0.026, 3.31, 16.548], [5.367, 8.458, 22.866], [10.294, 10.214, 24.681], [5.252, 10.087, 19.607], [7.853, 10.213, 24.632], [7.895, 8.462, 22.674], [5.369, 1.46, 22.863], [1.433, 1.802, 19.07], [2.603, 10.21, 24.629], [9.275, 10.103, 20.328], [9.036, 4.991, 15.501], [2.647, 1.465, 22.674], [9.333, 1.336, 18.479], [2.645, 8.464, 22.669], [8.258, 10.062, 16.902], [5.045, 10.209, 24.679], [5.043, 6.707, 24.681], [6.841, 4.86, 19.228], [5.723, 6.647, 19.129], [1.233, 10.215, 23.156], [2.838, 1.49, 20.623], [7.896, 4.961, 22.677], [10.294, 6.711, 24.682], [6.483, 6.79, 17.266], [7.851, 6.716, 24.632], [2.969, 1.812, 16.868], [6.487, 3.209, 23.156], [8.236, 1.414, 20.571], [1.237, 3.216, 23.158], [3.913, 10.178, 21.088], [6.738, 6.821, 20.947], [7.898, 1.464, 22.675], [6.762, 10.186, 21.042], [7.855, 3.213, 24.633], [2.613, 4.798, 20.613], [3.896, 8.458, 24.254], [9.146, 8.462, 24.26], [8.258, 4.79, 20.602], [6.483, 6.709, 23.157], [9.149, 4.961, 24.26], [2.602, 6.714, 24.625], [3.901, 1.459, 24.257], [1.769, 6.694, 20.91], [1.616, 3.233, 17.668], [6.484, 10.21, 23.156], [0.118, 8.464, 22.87], [4.467, 1.484, 19.402], [6.857, 1.232, 18.991], [0.933, 7.797, 14.578], [2.734, 10.091, 18.805], [9.15, 1.464, 24.261], [2.568, 8.633, 20.517], [0.119, 1.468, 22.87], [2.647, 4.959, 22.672], [1.232, 6.713, 23.153], [9.346, 6.518, 20.475], [2.837, 8.369, 16.512], [0.117, 4.963, 22.868], [3.949, 3.271, 20.94], [6.284, 8.979, 15.653], [2.217, 6.84, 15.565], [2.761, 10.252, 16.926], [5.336, 4.48, 15.129], [9.232, 4.139, 16.752], [0.918, 10.404, 16.989], [8.107, 3.084, 16.697], [6.754, 3.052, 21.038], [5.437, 10.188, 15.99], [1.128, 5.339, 14.685], [0.904, 8.441, 19.233], [4.931, 10.065, 17.477], [0.91, 6.518, 16.956], [6.771, 8.646, 18.986], [4.327, 3.21, 16.117], [3.838, 6.519, 14.536], [10.091, 6.359, 14.54], [4.099, 10.313, 15.271], [6.268, 1.003, 15.942], [5.504, 3.058, 17.527], [9.296, 4.94, 18.041], [8.813, 7.55, 15.489], [9.022, 7.807, 18.33], [9.248, 3.116, 20.543], [7.787, 1.282, 17.371], [4.282, 5.204, 19.388], [7.755, 8.124, 16.9]]}, "structure_after_r2SCAN": {"cell_angstrom": [10.5, 10.5, 30.0], "elements": "O O O O O Si Si Si Si O Si Si O O O O O O O O Si Si O O Si Si O O O O Si O O Si Si O O Si O O Si Si Si Si O Si O O O O O O Si Si O O O Si O O O O O Si O O O O O Si O O Hf O Hf Hf Hf Hf O O O O O O O O O O O Hf O O O O O O O O O O O O O O Hf Hf Hf O O O O O Hf Hf Hf O O O O O Hf Hf Hf Hf Hf Hf O Hf O Hf Hf O O O O O Hf Hf O O Hf O O O O O Ta Ta O P O O O P O O O O O Ta O Ta O O O O O O O Ta O Ta", "tags": "0110100111100100111001010110001111000011111110111000011100000000001110012211112111212112212221211212122112122121212112121221222211221111212221121111111111111111111111111111", "positions_angstrom": [[1.5, 6.109, 8.649], [8.856, 3.594, 10.138], [1.27, 10.308, 11.642], [9.453, 1.032, 5.322], [10.258, 8.231, 12.039], [4.208, 8.184, 6.327], [9.647, 2.476, 6.117], [9.395, 6.919, 11.654], [1.118, 8.749, 11.329], [3.883, 9.404, 10.618], [7.388, 4.124, 9.618], [3.072, 6.487, 8.515], [7.533, 4.379, 8.018], [3.882, 4.165, 13.156], [8.498, 3.562, 5.703], [2.8, 2.696, 7.641], [2.147, 1.535, 9.869], [5.357, 2.265, 12.386], [5.227, 7.413, 11.756], [9.347, 2.106, 7.68], [7.524, 4.675, 6.432], [3.954, 2.543, 13.136], [7.769, 8.031, 7.76], [2.665, 1.931, 12.387], [6.704, 9.218, 7.79], [0.278, 7.105, 8.997], [7.832, 7.218, 11.874], [3.265, 4.152, 5.557], [8.193, 6.123, 6.047], [9.105, 8.671, 5.52], [1.57, 1.365, 11.364], [4.072, 1.959, 14.623], [9.18, 0.832, 9.826], [6.445, 1.897, 11.294], [9.963, 10.041, 5.833], [0.976, 9.902, 5.314], [5.645, 8.907, 6.605], [2.952, 1.328, 8.505], [6.088, 0.404, 10.831], [0.17, 2.185, 11.505], [6.468, 6.354, 11.735], [3.817, 7.845, 11.1], [9.205, 2.149, 10.83], [4.957, 5.033, 14.024], [9.743, 6.498, 10.112], [2.338, 2.895, 6.084], [7.97, 1.91, 11.87], [3.662, 6.706, 9.979], [6.766, 5.412, 10.422], [3.351, 7.867, 7.68], [0.69, 3.065, 5.952], [9.98, 10.101, 7.455], [4.397, 5.188, 6.195], [5.052, 10.199, 9.849], [5.891, 9.025, 9.149], [6.194, 5.471, 13.064], [5.934, 4.643, 5.992], [2.359, 10.478, 5.929], [3.961, 5.355, 7.763], [3.424, 9.337, 5.507], [2.252, 0.192, 7.561], [2.692, 1.472, 5.334], [4.458, 0.77, 8.769], [8.807, 7.499, 6.654], [10.143, 7.243, 7.517], [4.354, 6.725, 5.58], [0.918, 8.432, 9.722], [9.825, 5.775, 12.751], [6.39, 2.884, 9.989], [9.003, 0.622, 8.237], [7.481, 0.161, 7.807], [2.398, 7.894, 11.911], [4.463, 4.327, 24.581], [5.613, 2.576, 25.006], [8.746, 7.735, 20.741], [5.943, 2.716, 19.757], [0.736, 5.973, 19.085], [1.012, 9.872, 19.341], [10.863, 2.586, 25.01], [1.933, 9.74, 21.296], [4.85, 7.444, 19.947], [2.077, 2.572, 21.477], [3.171, 2.584, 24.957], [1.879, 4.155, 19.275], [5.933, 4.327, 23.192], [3.354, 3.853, 16.95], [0.582, 2.708, 16.648], [5.932, 7.829, 23.189], [10.859, 9.585, 25.005], [5.813, 9.444, 19.933], [8.418, 9.583, 24.955], [8.46, 7.833, 22.998], [5.934, 0.83, 23.187], [2.069, 1.196, 19.392], [3.168, 9.58, 24.952], [9.811, 9.484, 20.614], [9.49, 4.272, 15.494], [3.212, 0.836, 22.997], [10.0, 0.805, 18.85], [3.21, 7.834, 22.993], [8.884, 9.392, 17.327], [5.61, 9.579, 25.002], [5.608, 6.077, 25.004], [7.406, 4.231, 19.504], [6.247, 6.005, 19.462], [1.798, 9.586, 23.479], [3.426, 0.879, 20.944], [8.461, 4.332, 23.0], [10.859, 6.082, 25.006], [6.912, 6.188, 17.584], [8.416, 6.086, 24.955], [3.468, 1.314, 17.11], [7.052, 2.58, 23.48], [8.795, 0.835, 20.889], [1.802, 2.586, 23.481], [4.465, 9.545, 21.392], [7.302, 6.178, 21.27], [8.463, 0.835, 22.999], [7.318, 9.593, 21.345], [8.42, 2.583, 24.957], [3.139, 4.171, 20.916], [4.461, 7.828, 24.578], [9.711, 7.832, 24.583], [8.757, 4.185, 20.952], [7.048, 6.079, 23.481], [9.714, 4.332, 24.584], [3.167, 6.084, 24.948], [4.466, 0.829, 24.581], [2.344, 6.068, 21.249], [2.051, 2.613, 17.956], [7.049, 9.581, 23.48], [0.682, 7.834, 23.193], [5.06, 0.835, 19.704], [7.474, 0.74, 19.239], [0.993, 7.383, 14.792], [3.258, 9.43, 19.08], [9.715, 0.835, 24.584], [3.114, 7.999, 20.827], [0.684, 0.838, 23.194], [3.212, 4.329, 22.995], [1.796, 6.083, 23.477], [9.9, 5.872, 20.767], [3.192, 8.095, 16.446], [0.682, 4.333, 23.191], [4.509, 2.655, 21.184], [6.832, 8.432, 16.016], [2.441, 6.54, 15.677], [3.315, 9.815, 17.221], [5.576, 4.118, 15.216], [9.784, 3.542, 16.809], [1.458, 9.977, 17.33], [8.676, 2.476, 16.952], [7.289, 2.436, 21.343], [6.03, 9.676, 16.358], [1.444, 4.964, 14.816], [1.42, 7.808, 19.564], [5.451, 9.474, 17.806], [1.644, 6.068, 17.297], [7.334, 8.018, 19.301], [4.697, 2.792, 16.283], [4.077, 6.203, 14.7], [10.333, 5.829, 14.57], [4.755, 9.952, 15.591], [6.946, 0.419, 16.377], [5.853, 2.627, 17.719], [9.901, 4.449, 18.02], [9.148, 6.811, 15.782], [9.542, 7.128, 18.622], [9.79, 2.545, 20.868], [8.51, 0.666, 17.682], [4.815, 4.594, 19.702], [8.224, 7.487, 17.242]]}, "run_times": ["melt and quench of 2 cells with the learned potential PET-MAD, 64 runs (172 atoms): 3,131 to 8,071 s each on 4 vCPUs (AMD EPYC).", "r²SCAN relaxation, 128 runs (172 atoms): 114 to 1,486 s each on 16 vCPUs (AMD EPYC, Intel Xeon).", "HSE06 single point, 4 runs (172 atoms): 612 to 1,026 s each on 16 vCPUs (AMD EPYC, Intel Xeon)."]}